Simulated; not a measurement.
{"formula": "Sr2SnSe5", "space_group": "P2_12_12", "property": "refractive index and optical absorption", "method": {"name": "r²SCAN+rVV10 by independent particles, moved to HSE06's gap, without excitons, local fields, phonons or spin–orbit coupling", "program": "dft", "known_error": "In our tests on 54 crystals with direct gaps over 1.2 eV, it missed the refractive index measured below the gap by 3% on average, while Abbe numbers were about a quarter too high, and absorption near the edge was often only half the measured."}, "notes": ["Local fields, which are strong in a molecule or a molecular ion, would lower the index most along its bonds, and can halve the birefringence.", "The onsets share the error of HSE06's gap. In our tests on 150 semiconductors to which it gave 1 to 4 eV, HSE06 missed the measured gap by 0.3 eV on average, and was up to about 1 eV too narrow in ionic ones.", "The remaining notes are on the crystal's structure and ground state.", "The gap in r²SCAN+rVV10 is typically 20 to 30% too narrow, by our tests."], "caution": "Some of these results are doubtful; see the notes after them.", "values": {"refractive_index_at_long_wavelengths": 2.77, "electronic_permittivity": 7.66, "refractive_index_at_589_nm": 3.4, "refractive_index_at_589_nm_by_polarisation": {"along a": 3.39, "along b": 3.48, "along c": 3.32}, "birefringence_at_long_wavelengths": 0.13, "birefringence_at_589_nm": 0.16, "abbe_number": null, "onset_of_direct_absorption_at_1_per_μm_eV": 1.97, "onset_above_band_gap_eV": 0.22, "onset_of_direct_absorption_at_10_per_μm_eV": 2.29, "direct_absorption_at_589_nm_per_μm": 4.3, "efficiency_of_an_ideal_solar_cell_0.5_μm_thick_by_direct_absorption_percent": 20.6}, "structure": {"cell": {"a": 12.113, "b": 16.569, "c": 8.609}, "sites": [["Sr", "4c", 0.1154, 0.1786, 0.2555], ["Sr", "4c", 0.1185, 0.1793, 0.758], ["Sr", "4c", 0.2461, 0.4305, 0.2426], ["Sr", "4c", 0.2484, 0.4292, 0.74], ["Sn", "4c", 0.0529, 0.6051, 0.5068], ["Sn", "4c", 0.09, 0.672, 0.9859], ["Se", "2a", 0, 0, 0.3462], ["Se", "2a", 0, 0, 0.8393], ["Se", "2b", 0, 0.5, 0.2789], ["Se", "2b", 0, 0.5, 0.727], ["Se", "4c", 0.0574, 0.8904, 0.5117], ["Se", "4c", 0.061, 0.8917, 0.0104], ["Se", "4c", 0.1208, 0.3255, 0.9954], ["Se", "4c", 0.1314, 0.3186, 0.4949], ["Se", "4c", 0.1267, 0.736, 0.7183], ["Se", "4c", 0.1317, 0.7488, 0.2328], ["Se", "4c", 0.2418, 0.0726, 0.5133], ["Se", "4c", 0.2462, 0.5697, 0.9875]], "relaxed_in": "r²SCAN+rVV10", "starting_structure": "a measured one from the Crystallography Open Database"}, "ground_state": {"method": "r²SCAN+rVV10", "program": "dft", "energy_above_hull_meV_per_atom": 0, "magnetic_order": "none"}, "notes_on_the_results": {"notes": ["Every transition is moved up by 0.44 eV, which makes the least direct gap 1.80 eV, as in HSE06. The band gap in HSE06 is 1.75 eV, and without phonons nothing is absorbed between the two.", "The transition across r²SCAN+rVV10's least direct gap, at Γ, is weak: its Kane energy 2|p|²/m is 0.02 eV, as a mean over polarisations (0.05 along a, 0.00 along b and 0.00 along c). That is summed over the 2 transitions within about 0.03 eV of the lowest. The first transition at that point whose mean Kane energy is 1 eV or more lies 0.18 eV higher.", "The polarisations' onsets lie close together: their spread, from where one reaches 1 per μm to where all do, is 0.02 eV.", "Up to 9 eV, the mean ε₂, smoothed by 0.1 eV, has peaks of 9.7 at 3.6 eV and 9.9 at 6.3 eV.", "Light of 589 nm lies above the direct gap, so the index there is the real part of a complex one, which we haven't tested and which can change fast with the wavelength. The mean index rises by 0.1180 from 656 to 486 nm, for an Abbe number of 20.3, which doesn't count, since the crystal absorbs at or near those wavelengths.", "Sunlight (AM1.5G) offers 21.1 mA/cm² above the band gap of 1.75 eV, of which a film 500 nm thick on a mirror, with no reflection at its front, absorbs 15.5 by direct transitions. With only the radiative loss of a perfect absorber with that gap, a film's efficiency would be 20.6%."]}, "run_times": {"this_property": ["HSE06 single point with band energies (64 atoms, 4 k-points, bands at 2 k-points): 3.8 min on 32 vCPUs (AMD EPYC).", "r²SCAN+rVV10 single point with independent-particle optics (64 atoms, 12 k-points, 387 empty bands, k·p interpolation between the k-points): 28 min on 32 vCPUs (AMD EPYC).", "r²SCAN+rVV10 single point with independent-particle optics (64 atoms, 12 k-points, 1 k-point for the optics, 176 empty bands): 2.5 min on 16 vCPUs (AMD EPYC).", "Together these used 18 vCPU-hours."]}}